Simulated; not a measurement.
{"formula": "Nd4GeO8", "space_group": "Pnma", "property": "refractive index and optical absorption", "method": {"name": "r²SCAN by independent particles, moved to HSE06's gap, without excitons, local fields, phonons or spin–orbit coupling", "program": "our DFT code", "known_error": "We have no test with 4f electrons held in the core, and in our tests on 54 other crystals with direct gaps over 1.2 eV, it missed the refractive index measured below the gap by 3% on average."}, "notes": ["The 4f electrons of Nd are held in the core, so every transition from or to them is missing, and the real crystal can absorb light below these onsets.", "The remaining notes are on the crystal's structure and ground state.", "A measured crystal that otherwise matches it is reported with a distortion to a lower symmetry, which the calculated one lacks.", "Nd is calculated as trivalent, with its 4f electrons held in the core, so their moment and levels are left out. Its PAW file is pslibrary's, regenerated with an added f projector that was set by agreement with VASP.", "The gap in r²SCAN is usually too narrow, but the 4f levels that are left out, above all Pr's and Tb's, can really lie inside a wide gap, and make the real one narrower still."], "values": {"refractive_index_at_long_wavelengths": 1.95, "electronic_permittivity": 3.8, "refractive_index_at_589_nm": 1.98, "refractive_index_at_589_nm_by_polarisation": {"along a": 1.98, "along b": 1.96, "along c": 2.01}, "birefringence_at_long_wavelengths": 0.047, "birefringence_at_589_nm": 0.051, "abbe_number": 42, "onset_of_direct_absorption_at_1_per_μm_eV": 5.67, "onset_above_band_gap_eV": 0.53, "onset_of_direct_absorption_at_10_per_μm_eV": 6.15, "direct_absorption_at_589_nm_per_μm": 0, "efficiency_of_an_ideal_solar_cell_0.5_μm_thick_by_direct_absorption_percent": 0.0}, "structure": {"cell": {"a": 18.045, "b": 7.49, "c": 5.763}, "sites": [["Nd", "4c", 0.014, 0.25, 0.0189], ["Nd", "4c", 0.2181, 0.25, 0.0432], ["Nd", "8d", 0.1029, 0.009, 0.5225], ["Ge", "4c", 0.3083, 0.25, 0.5103], ["O", "4c", 0.1162, 0.25, 0.2712], ["O", "4c", 0.1259, 0.25, 0.7786], ["O", "4c", 0.3382, 0.25, 0.8021], ["O", "4c", 0.3826, 0.25, 0.3072], ["O", "8d", 0.006, 0.5193, 0.2585], ["O", "8d", 0.2446, 0.5615, 0.9299]], "relaxed_in": "r²SCAN", "starting_structure": "a measured one from the Crystallography Open Database"}, "ground_state": {"method": "r²SCAN", "program": "our DFT code", "energy_above_hull_meV_per_atom": 0, "magnetic_order_without_4f_moments": "none"}, "notes_on_the_results": {"notes": ["Every transition is moved up by 0.95 eV, which makes the least direct gap 5.16 eV, as in HSE06. The band gap in HSE06 is 5.14 eV, and without phonons nothing is absorbed between the two.", "The transition across r²SCAN's least direct gap, at Γ, is weak: its Kane energy 2|p|²/m is 0.57 eV, as a mean over polarisations (0.05 along a, 0.00 along b and 1.7 along c). That is summed over the 2 transitions within about 0.03 eV of the lowest. The first transition at that point whose mean Kane energy is 1 eV or more lies 0.56 eV higher.", "Direct absorption that is under 1 per μm, but can still matter in a thick piece, begins at the least direct gap of 5.16 eV.", "Some polarisation reaches 1 per μm at 5.22 eV, and at 5.72 eV all of them do, a spread of 0.50 eV. By axis, it is first reached at 5.72 eV along a, 5.68 eV along b and 5.22 eV along c. In between, the strongest absorption falls back to 1.8 per μm, at 5.71 eV.", "Up to 12 eV, the mean ε₂, smoothed by 0.1 eV, has a peak of 6.2 at 10.1 eV.", "The onsets share the error of HSE06's gap. In our tests on crystals other than halides to which it gave 4 to 6 eV, HSE06 missed 14 measured band gaps by 0.4 eV on average, nearly always too narrow, and 28 edges of absorption by as much, either way.", "The remaining notes are on the crystal's structure and ground state.", "The crystal's relaxation began in space group Pmc2_1 with 52 atoms in the primitive cell, and ended within 0.03 Å of the higher symmetry of space group Pnma."]}, "run_times": {"this_property": ["Our DFT code, HSE06 single point with band energies (52 atoms, 8 k-points, bands at 5 k-points): 7.5 min on 32 vCPUs (AMD EPYC).", "Our DFT code, r²SCAN single point with independent-particle optics, 2 runs (52 atoms, 24 k-points): 45 s (1 k-point for the optics, 172 empty bands) and 15 min (242 empty bands, k·p interpolation between the k-points) on 16 vCPUs (AMD EPYC).", "Together these used 8.1 vCPU-hours."]}}